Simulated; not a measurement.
{"material": "amorphous InLaO₃ on 4H-SiC", "family": "amorphous insulators on GaN and silicon carbide", "design": {"channel": "4H-SiC", "host": "La", "guest": "In", "share": 0.5, "nitrogen": 0}, "what": "one cell of amorphous InLaO₃", "formula": "In20La20O60", "method": "Quenched from the melt with the learned potential PET-MAD, which also gave the vibrations, and relaxed with its cell in r²SCAN (our DFT code). The gap with vibrations is from one snapshot, so its difference from the gap at rest is noisy. A gap is at Γ. It passes over one filled level for every 20 anions, and up to as many empty ones that are spread over fewer than ten atoms. The optical permittivity is from r²SCAN in VASP.", "check_against_measurements": {"summary": "Barriers for holes were compared with 18 photoemission values from three groups, mostly of simple oxides on GaN. A change of insulator within one group's values was 0.63 eV off, against 1.03 eV for predicting no change, but among the metal oxides alone it was hardly better than predicting no change. Barriers for electrons failed the same check (1.6 eV off, no better than no change), and oxynitrides, the interface's own dipole and the other properties are unchecked.", "properties": {"barrier for holes": {"bar": "missed, with an error in a change of 0.63 eV, where 0.5 was allowed and predicting no change gives 1.03", "least_change_taken_as_resolved": "0.65 eV"}}, "failed": {"barrier for electrons": "an error in a change of 1.63 eV, against a bar of 0.50 and 1.60 for predicting no change"}}, "known_limit": "Against 12 measured cases on GaN and SiC, ten of this method's conduction edges were within about 0.8 eV, as often high as low. MgO's was about 3 eV too low, and that of an oxide of Al and Ti 1.5 eV too high. So a change in the barrier for electrons between insulators was no better than predicting none.", "caveats": ["By our own rule, a cell is partly crystallised if its cations' strongest Bragg peak is over half a perfect crystal's. Glassy ones have 0.15 to 0.4 of it, and some lie between.", "The hybrid's gaps of these glasses can miss those of real films by about 2 eV either way. Silica's is 9.9 eV against a measured 8.9 (Afanas'ev and Stesmans, 2000), and MgO's barriers on GaN are 2.3 eV for holes and 0.1 for electrons, against a measured 1.2 and 2.8 (Supardan and colleagues, 2019)."], "quench_ps": 14.1, "partly_crystallised": false, "density_g_cm3": 6.386, "optical_permittivity_zz": 4.179, "gap_ev": {"r2scan": 2.647, "hse06": 3.593, "dielectric_dependent_pbe0": 4.228, "dielectric_dependent_pbe0_with_vibrations": 3.916}, "cations": {"In": {"anions_around": 5.35, "median_bond_angstrom": 2.149}, "La": {"anions_around": 6.5, "median_bond_angstrom": 2.48}}, "largest_force_left_ev_angstrom": 0.021, "structure_from_learned_potential": {"lattice_angstrom": [[11.628, 0.0, 0.0], [0.0, 11.628, 0.0], [0.0, 0.0, 11.628]], "sites_fractional": [["La", 0.1216, 0.7442, 0.4458], ["La", 0.9332, 0.5355, 0.1823], ["O", 0.5358, 0.4663, 0.4919], ["In", 0.9436, 0.9132, 0.1948], ["In", 0.6334, 0.2847, 0.1515], ["O", 0.8275, 0.9044, 0.3292], ["La", 0.6628, 0.9923, 0.7377], ["In", 0.4118, 0.3216, 0.0214], ["O", 0.8329, 0.6175, 0.9827], ["O", 0.3201, 0.5291, 0.6684], ["La", 0.127, 0.3309, 0.4488], ["O", 0.9007, 0.3359, 0.8374], ["La", 0.0597, 0.9372, 0.7277], ["In", 0.82, 0.2502, 0.5277], ["O", 0.7834, 0.376, 0.1887], ["O", 0.6154, 0.8214, 0.364], ["O", 0.7192, 0.5995, 0.2453], ["La", 0.3486, 0.8074, 0.6948], ["O", 0.9674, 0.749, 0.1219], ["O", 0.5254, 0.3679, 0.7209], ["In", 0.5534, 0.2948, 0.5536], ["In", 0.3706, 0.5453, 0.4935], ["La", 0.9358, 0.1026, 0.9718], ["O", 0.9809, 0.0916, 0.1761], ["O", 0.7315, 0.9542, 0.5449], ["O", 0.4806, 0.8997, 0.1273], ["O", 0.3009, 0.4076, 0.3929], ["O", 0.0741, 0.8976, 0.3188], ["In", 0.8772, 0.2279, 0.24], ["O", 0.6532, 0.7721, 0.7108], ["La", 0.1399, 0.7281, 0.0047], ["O", 0.8455, 0.1373, 0.396], ["In", 0.0107, 0.2468, 0.7228], ["O", 0.0781, 0.1198, 0.8307], ["In", 0.6482, 0.4629, 0.3478], ["In", 0.4198, 0.7667, 0.0224], ["La", 0.2413, 0.9759, 0.2541], ["La", 0.3006, 0.0422, 0.9075], ["O", 0.6037, 0.2411, 0.3889], ["In", 0.7811, 0.7322, 0.348], ["O", 0.5246, 0.4151, 0.2219], ["O", 0.7533, 0.6719, 0.5159], ["La", 0.5563, 0.5819, 0.7303], ["La", 0.6497, 0.0373, 0.3658], ["In", 0.6044, 0.8041, 0.5408], ["La", 0.4002, 0.243, 0.3125], ["O", 0.0953, 0.533, 0.5129], ["O", 0.0385, 0.8896, 0.9304], ["O", 0.2812, 0.8822, 0.4529], ["O", 0.3029, 0.8248, 0.8965], ["O", 0.297, 0.6485, 0.3675], ["O", 0.7167, 0.5022, 0.7989], ["O", 0.3861, 0.2094, 0.547], ["O", 0.3355, 0.4822, 0.9896], ["O", 0.1655, 0.7455, 0.6608], ["O", 0.4986, 0.9425, 0.6084], ["O", 0.4382, 0.0367, 0.355], ["La", 0.6941, 0.3022, 0.8261], ["In", 0.9028, 0.985, 0.4802], ["O", 0.2128, 0.0722, 0.0841], ["O", 0.2699, 0.7734, 0.1473], ["La", 0.4329, 0.7883, 0.3031], ["O", 0.3147, 0.2457, 0.8919], ["O", 0.9601, 0.3445, 0.5762], ["O", 0.0168, 0.3365, 0.2893], ["O", 0.4636, 0.6929, 0.5604], ["La", 0.1492, 0.3992, 0.9542], ["La", 0.3324, 0.3232, 0.7136], ["O", 0.928, 0.6015, 0.6781], ["O", 0.2761, 0.3242, 0.152], ["O", 0.8523, 0.8709, 0.7939], ["O", 0.1422, 0.3726, 0.7309], ["O", 0.7837, 0.413, 0.4515], ["O", 0.957, 0.1004, 0.6155], ["O", 0.1177, 0.5412, 0.1087], ["O", 0.0186, 0.282, 0.0494], ["O", 0.0723, 0.5703, 0.8636], ["O", 0.6879, 0.2014, 0.6367], ["In", 0.1322, 0.5654, 0.6893], ["In", 0.8747, 0.7968, 0.9611], ["O", 0.5275, 0.6697, 0.9136], ["O", 0.8135, 0.9334, 0.0581], ["O", 0.4726, 0.6483, 0.1588], ["O", 0.5906, 0.3659, 0.991], ["In", 0.3607, 0.0276, 0.5286], ["O", 0.9678, 0.8422, 0.5627], ["In", 0.9059, 0.5292, 0.5118], ["In", 0.832, 0.7556, 0.6581], ["La", 0.6216, 0.5638, 0.0559], ["In", 0.1312, 0.2149, 0.1727], ["O", 0.2063, 0.1656, 0.3356], ["O", 0.7231, 0.1329, 0.184], ["O", 0.9404, 0.6351, 0.361], ["O", 0.2647, 0.9938, 0.6936], ["In", 0.8916, 0.5205, 0.8381], ["O", 0.5056, 0.0164, 0.8732], ["O", 0.4865, 0.1822, 0.1148], ["La", 0.6142, 0.0192, 0.041], ["La", 0.3041, 0.5281, 0.1961], ["O", 0.7455, 0.1151, 0.893]]}, "structure_after_r2scan": {"lattice_angstrom": [[11.824, -0.07, 0.029], [-0.07, 11.092, -0.144], [0.029, -0.144, 11.967]], "sites_fractional": [["La", 0.1274, 0.7456, 0.4647], ["La", 0.9379, 0.5287, 0.1892], ["O", 0.5403, 0.4769, 0.4885], ["In", 0.916, 0.9093, 0.1985], ["In", 0.6396, 0.2747, 0.1277], ["O", 0.7973, 0.8981, 0.3211], ["La", 0.6727, 0.9918, 0.7305], ["In", 0.4189, 0.3536, 0.02], ["O", 0.8317, 0.6117, 0.975], ["O", 0.3049, 0.4837, 0.6457], ["La", 0.138, 0.3383, 0.4514], ["O", 0.8927, 0.3307, 0.8359], ["La", 0.0692, 0.932, 0.7343], ["In", 0.8292, 0.2452, 0.5332], ["O", 0.7941, 0.3602, 0.1658], ["O", 0.5973, 0.7995, 0.3739], ["O", 0.725, 0.5838, 0.2513], ["La", 0.3728, 0.8519, 0.7234], ["O", 0.9699, 0.7504, 0.122], ["O", 0.5122, 0.3529, 0.7228], ["In", 0.5498, 0.3015, 0.555], ["In", 0.3749, 0.5494, 0.4994], ["La", 0.9362, 0.1098, 0.9701], ["O", 0.9803, 0.0872, 0.1757], ["O", 0.7476, 0.9262, 0.5485], ["O", 0.4631, 0.9067, 0.095], ["O", 0.3026, 0.4156, 0.3783], ["O", 0.026, 0.9066, 0.3491], ["In", 0.8717, 0.2199, 0.2491], ["O", 0.6487, 0.7723, 0.7096], ["La", 0.1373, 0.7286, 0.008], ["O", 0.8424, 0.1298, 0.3971], ["In", 0.0044, 0.2491, 0.7206], ["O", 0.0626, 0.1191, 0.8274], ["In", 0.6489, 0.4418, 0.3498], ["In", 0.4109, 0.736, 0.0187], ["La", 0.1838, 0.9728, 0.2607], ["La", 0.3476, 0.0467, 0.9733], ["O", 0.5987, 0.2486, 0.3907], ["In", 0.7727, 0.7213, 0.3599], ["O", 0.535, 0.402, 0.2119], ["O", 0.7523, 0.6589, 0.5208], ["La", 0.5519, 0.5803, 0.751], ["La", 0.6476, 0.0344, 0.3865], ["In", 0.5935, 0.7822, 0.5438], ["La", 0.4036, 0.2432, 0.3007], ["O", 0.0995, 0.5406, 0.5161], ["O", 0.0356, 0.8857, 0.9265], ["O", 0.263, 0.9059, 0.4283], ["O", 0.3018, 0.8266, 0.9095], ["O", 0.3104, 0.6648, 0.3811], ["O", 0.722, 0.4992, 0.7721], ["O", 0.384, 0.2203, 0.5238], ["O", 0.3377, 0.5278, 0.9957], ["O", 0.1889, 0.7528, 0.668], ["O", 0.5095, 0.9553, 0.5831], ["O", 0.4485, 0.0353, 0.3431], ["La", 0.6884, 0.3017, 0.8197], ["In", 0.9096, 0.9727, 0.4744], ["O", 0.2131, 0.0796, 0.1011], ["O", 0.2572, 0.7738, 0.1604], ["La", 0.4244, 0.8192, 0.2888], ["O", 0.3203, 0.2573, 0.9037], ["O", 0.9656, 0.3538, 0.5779], ["O", 0.0189, 0.338, 0.2905], ["O", 0.4497, 0.6913, 0.6052], ["La", 0.157, 0.4025, 0.951], ["La", 0.3213, 0.2754, 0.7129], ["O", 0.9329, 0.6073, 0.6772], ["O", 0.2865, 0.3358, 0.1437], ["O", 0.8504, 0.8759, 0.7943], ["O", 0.1436, 0.3631, 0.7422], ["O", 0.7946, 0.4006, 0.4379], ["O", 0.9468, 0.1055, 0.6096], ["O", 0.1166, 0.5394, 0.1122], ["O", 0.0308, 0.2856, 0.0439], ["O", 0.0734, 0.5741, 0.8604], ["O", 0.6865, 0.2003, 0.6278], ["In", 0.1428, 0.5635, 0.6912], ["In", 0.8793, 0.792, 0.9512], ["O", 0.5504, 0.6766, 0.9267], ["O", 0.8096, 0.9237, 0.0537], ["O", 0.4752, 0.6541, 0.1651], ["O", 0.594, 0.3847, 0.983], ["In", 0.3633, 0.032, 0.5118], ["O", 0.9776, 0.8398, 0.5752], ["In", 0.9073, 0.5288, 0.5131], ["In", 0.8279, 0.7616, 0.6535], ["La", 0.6365, 0.5742, 0.0734], ["In", 0.1323, 0.2347, 0.1756], ["O", 0.2061, 0.1738, 0.3314], ["O", 0.71, 0.1187, 0.1903], ["O", 0.9405, 0.6344, 0.3662], ["O", 0.2762, 0.0264, 0.6764], ["In", 0.8923, 0.5216, 0.8276], ["O", 0.5127, 0.9881, 0.851], ["O", 0.49, 0.178, 0.0753], ["La", 0.6276, 0.9981, 0.0314], ["La", 0.2962, 0.5449, 0.2085], ["O", 0.7399, 0.1172, 0.9012]]}, "run_times": ["r²SCAN and HSE06 on the channel's crystal in our DFT code (8 atoms): 8 s on 16 vCPUs (Intel Xeon).", "melt, quench and vibrations of the glass with PET-MAD, 6 runs (100 atoms): 862 to 1,964 s each on 4 vCPUs (AMD EPYC, Intel Xeon).", "r²SCAN relaxation of the glass in our DFT code, 6 runs (100 atoms): 172 to 938 s each on 16 vCPUs (AMD EPYC, Intel Xeon).", "levels of the glass in our DFT code, once with HSE06 and twice with dielectric-dependent PBE0, 6 runs (100 atoms): 306 to 519 s each on 16 vCPUs (AMD EPYC, Intel Xeon).", "melt and quench of the insulator on the channel with PET-MAD, 10 runs (275 atoms): 646 to 1,618 s each on 16 vCPUs (AMD EPYC, Intel Xeon).", "r²SCAN relaxation of the stack in our DFT code, 10 runs (371 atoms): 220 to 592 s each on 16 vCPUs (AMD EPYC, Intel Xeon)."]}